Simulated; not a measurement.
{"formula": "CdSiAsP", "space_group": "Cc", "property": "lattice thermal conductivity", "of": {"temperature_K": 600}, "method": {"name": "the phonons' Boltzmann equation with three-phonon, four-phonon and isotope scattering, and wave-like tunnelling between branches, on forces from r²SCAN", "program": "The DFT code, phono3py 4.13 and FourPhonon 1.3, with our own scripts for the force constants", "known_error": "In our test of r²SCAN near 300 K on 44 crystals that are bonded in three dimensions, it lay typically 13% above single crystals' measured values and 50% above polycrystals', and one in ten was off by a factor of 2."}, "notes": ["As and P are ordered here on sites with like surroundings, over which a real sample may mix them at random. The conductivity is the ordered model's. Scattering by disorder is left out, so the disordered alloy's may be several times lower, above all where it mixes unlike masses.", "The conductivity is a mean over directions, for the perfect lattice as it is at 0 K, whether or not that survives to this temperature.", "The force constants were fitted to the forces in 178 randomly displaced supercells, with Born charges found by perturbation theory with r²SCAN.", "The strongest bonds set the cubic forces' share, which says little of a loosely held atom.", "The carriers' medians are weighted by the heat that each mode carries, and that of the free path needn't be the product of the other two. These medians follow whichever modes still carry the heat, so more scattering can raise them.", "Branches are counted from the lowest at each wavevector.", "The phonons' mesh has 1,458 wavevectors, and a listed mode's share of the heat is that of all its equivalent wavevectors together. The modes nearest Γ also stand for the longer waves that the mesh misses, so their shares, and those of the lowest frequencies, depend on the mesh. The four-phonon rates are sampled at random, so the lifetime and share of a mode that is scattered mostly that way can be far off.", "Tunnelling between branches is in the conductivity, and is left out of the shares of the heat and of the medians.", "The grains' walls are taken to scatter every phonon. The values by axis within one grain have the bulk crystal's tunnelling.", "Wavevectors q are in the reciprocal axes of the conventional cell. After ≡ comes the shortest equivalent one.", "The remaining notes are on the crystal's structure and ground state.", "The gap in r²SCAN is typically 20 to 30% too narrow, by our tests."], "values": {"conductivity_W_per_m_K": 4.4, "conductivity_by_axis_W_per_m_K": {"a": 4.7, "b": 3.8, "c": 4.6}, "isotopically_pure_conductivity_W_per_m_K": 4.4, "conductivity_in_100_nm_grains_W_per_m_K": 1.9, "conductivity_by_axis_within_one_100_nm_grain_W_per_m_K": {"a": 2.1, "b": 1.8, "c": 2.1}, "frequency_below_which_heat_is_carried_in_100_nm_grains_cm-1": {"50%": 45, "90%": 160}, "percent_of_heat_by_the_lowest_three_branches_in_100_nm_grains": 67, "lattice_thermal_diffusivity_mm2_per_s": 2.5, "isochoric_heat_capacity_MJ_per_m3_K": 1.78, "heat_carriers": {"median_free_path_nm": 170, "median_speed_km_per_s": 2.6, "median_lifetime_ps": 61, "percent_of_heat_capacity_that_carries_half_the_heat": 0.24}, "frequency_below_which_heat_is_carried_cm-1": {"50%": 32, "90%": 79}, "percent_of_heat_by_frequency_cm-1": {"0 to 20": 17, "20 to 40": 50, "40 to 60": 17, "60 to 80": 6, "80 to 100": 2, "100 to 120": 1, "120 to 140": 1, "140 to 160": 2, "over 160": 4}, "percent_of_heat_by_branch": {"1": 32, "2": 31, "3": 22, "4": 2, "5": 3, "6": 2, "7 to 24": 8}, "modes_that_carry_the_most_heat": [{"branch": 3, "at": "q = (1/9, 0, 0)", "equivalent_wavevectors": 2, "frequency_cm-1": 32, "speed_km_per_s": 5.4, "lifetime_ps": 92, "percent_of_heat": 3.9}, {"branch": 3, "at": "q = (1/9, 1/9, 0)", "equivalent_wavevectors": 4, "frequency_cm-1": 38, "speed_km_per_s": 4.9, "lifetime_ps": 65, "percent_of_heat": 3.6}, {"branch": 2, "at": "q = (1/9, 0, 0)", "equivalent_wavevectors": 2, "frequency_cm-1": 16, "speed_km_per_s": 2.8, "lifetime_ps": 310, "percent_of_heat": 3.5}, {"branch": 3, "at": "q = (0, 1/9, 0)", "equivalent_wavevectors": 2, "frequency_cm-1": 24, "speed_km_per_s": 5.2, "lifetime_ps": 95, "percent_of_heat": 2.8}, {"branch": 1, "at": "q = (1/9, 1/9, −1/9)", "equivalent_wavevectors": 4, "frequency_cm-1": 18, "speed_km_per_s": 3.0, "lifetime_ps": 130, "percent_of_heat": 2.6}, {"branch": 3, "at": "q = (1/9, 1/9, −1/9)", "equivalent_wavevectors": 4, "frequency_cm-1": 38, "speed_km_per_s": 4.7, "lifetime_ps": 51, "percent_of_heat": 2.6}, {"branch": 3, "at": "q = (1/9, 0, −1/9)", "equivalent_wavevectors": 2, "frequency_cm-1": 32, "speed_km_per_s": 5.2, "lifetime_ps": 61, "percent_of_heat": 2.5}, {"branch": 1, "at": "q = (1/9, 1/9, 0)", "equivalent_wavevectors": 4, "frequency_cm-1": 18, "speed_km_per_s": 2.9, "lifetime_ps": 120, "percent_of_heat": 2.4}], "heat_capacity_weighted_anharmonic_linewidth_percent_of_frequency": 2.1, "cubic_forces_at_classical_thermal_displacements_percent_of_harmonic": 24, "four_phonon_percent_of_heat_carrying_phonons_scattering": 18, "tunnelling_percent_of_conductivity": 2}, "structure": {"cell": {"a": 8.217, "b": 8.213, "c": 6.694, "beta": 127.05}, "sites": [["Cd", "4a", 0, 0.1332, 0], ["Si", "4a", 0.0128, 0.38, 0.5], ["As", "4a", 0.1545, 0.1443, 0.7493], ["P", "4a", 0.1121, 0.3991, 0.251]], "relaxed_in": "r²SCAN", "starting_structure": "a calculated one from the Open Quantum Materials Database"}, "ground_state": {"method": "r²SCAN", "program": "dft", "energy_above_hull_meV_per_atom": 3, "magnetic_order": "none"}, "notes_on_the_results": {"notes": ["The conductivity would be 24% higher without four-phonon scattering, and 1% lower in the relaxation-time approximation.", "Our own correction for the longest sound waves, which phono3py's mesh samples poorly, gives 18% of the conductivity.", "Tunnelling isn't calculated again for the mean values without four-phonon scattering, with one isotope of each element and in grains, but is held at 0.10 W/(m K).", "By the fitted force constants, the lowest optical mode at Γ is 59 cm⁻¹, moving the atoms mostly along a, with 71% of its kinetic energy on Cd and 21% on As; and the lowest mode of the waves that double the cell, at the zone-boundary point q = (1, 0, 0) ≡ (0, 1, 0), is 49 cm⁻¹, with 71% of its kinetic energy on Cd and 27% on As.", "A separate calculation of its harmonic spectrum, by frozen waves, found no imaginary mode at its own wavevectors."]}, "run_times": {"this_property": ["Drawing of randomly displaced supercells: 2 s on 4 vCPUs (AMD EPYC).", "r²SCAN single point, 62 runs: from 11 s (40 atoms, 2×2×2 k-mesh) to 22 s (40 atoms, 12 k-points) on 16 vCPUs (AMD EPYC), summing to 15 min.", "r²SCAN single point, 120 runs: from 13 s (24 atoms, 9 k-points) to 44 s (32 atoms, 12 k-points) on 4 vCPUs (AMD EPYC), summing to 53 min.", "r²SCAN DFPT permittivity and Born charges with their ground state (8 atoms, 128 k-points, further k-points of its own for the field's response): 58 s on 16 vCPUs (AMD EPYC).", "phono3py and FourPhonon, phonon Boltzmann transport with three-phonon scattering and randomly sampled four-phonon processes, after a fit of force constants to given forces (8 atoms, 1,458 three-phonon q-points): 5.2 min on 16 vCPUs (AMD EPYC).", "Together these used 9.2 vCPU-hours."]}}